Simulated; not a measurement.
{"formula": "TlAtBr2", "space_group": "R-3m", "property": "refractive index and optical absorption", "method": {"name": "r²SCAN with spin–orbit coupling, by independent particles, with the shift that would give HSE06's gap without the coupling, and without excitons, local fields or phonons", "program": "dft", "known_error": "In our tests it missed 15 measured gaps of compounds of Tl, Pb or Bi by 0.4 eV on average, mostly too low, and eight refractive indices were 4% too high."}, "notes": ["Each transition is smeared by 0.1 eV, which limits how well an onset is placed.", "In our tests on five halides of Tl or Pb, HSE06's gap with the coupling was 0.4 to 1.0 eV narrower than the measured one.", "The remaining notes are on the crystal's structure and ground state.", "Nearly all the compounds of At from which the hull is built are copies of like elements' compounds, so a missing competing phase is likelier than usual.", "Spin–orbit coupling, left out unless a result names it, is strong in At. In our r²SCAN tests it raised four astatides' formation energies by 0.2 eV per At atom, lowered KAtF₄'s by as much, and narrowed the astatides' gaps by up to 0.9 eV.", "Without spin–orbit coupling, the gap in r²SCAN+rVV10 of a halide of Tl or Pb is typically about 10% too narrow.", "With spin–orbit coupling a gap in r²SCAN+rVV10 is usually too narrow, so it needn't be nearer the real one than the gap without."], "caution": "The crystal's structure or ground state is in some doubt; see the notes after the results.", "values": {"refractive_index_at_long_wavelengths": 2.06, "electronic_permittivity": 4.24, "refractive_index_at_589_nm": 2.24, "refractive_index_at_589_nm_by_polarisation": {"across c": 1.96, "along c": 2.7}, "birefringence_at_long_wavelengths": 0.579, "birefringence_at_589_nm": 0.736, "abbe_number": null, "onset_of_direct_absorption_at_1_per_μm_eV": 2.45, "onset_above_band_gap_eV": 0.79, "onset_of_direct_absorption_at_10_per_μm_eV": 2.61, "direct_absorption_at_589_nm_per_μm": 0, "efficiency_of_an_ideal_solar_cell_0.5_μm_thick_by_direct_absorption_percent": 7.3}, "structure": {"cell": {"a": 4.795, "c": 27.172}, "sites": [["Tl", "3a", 0, 0, 0], ["At", "3b", 0, 0, 0.5], ["Br", "6c", 0, 0, 0.3974]], "relaxed_in": "r²SCAN+rVV10", "starting_structure": "a guess, made by putting other elements into another crystal's structure, with its cell estimated from like compounds, by learned potentials and a fit to DFT's volumes"}, "ground_state": {"method": "r²SCAN+rVV10", "program": "dft", "energy_above_hull_meV_per_atom": 86, "magnetic_order": "none"}, "notes_on_the_results": {"notes": ["Every transition is moved up by 0.67 eV, which without the coupling would make the least direct gap 2.54 eV, as in HSE06. The coupling narrows r²SCAN's least direct gap by 0.09 eV, to 1.78 eV, which the shift makes 2.45 eV. It narrows r²SCAN's band gap by 0.51 eV, and the same change turns the 2.18 eV in HSE06 into 1.67 eV.", "Up to 9 eV, the mean ε₂, smoothed by 0.1 eV, has peaks of 1.7 at 2.7 eV, 7.2 at 4.6 eV, 4.5 at 7.2 eV and 3.6 at 8.0 eV.", "The mean index rises by 0.3313 from 656 to 486 nm, for an Abbe number of 3.7, which doesn't count, since the crystal absorbs at or near those wavelengths.", "Sunlight (AM1.5G) offers 23.5 mA/cm² above the band gap of 1.67 eV, of which a film 500 nm thick on a mirror, with no reflection at its front, absorbs 6.0 by direct transitions. With only the radiative loss of a perfect absorber with that gap, a film's efficiency would be 7.3%. With so indirect a gap a real film also absorbs with a phonon's help, as silicon does, and could be far more efficient.", "Without the coupling, by the same functional and shift, absorption would reach 1 per μm at 2.57 eV, which is 0.39 eV above its band gap of 2.18 eV; the index at 589 nm would be 2.22; a film's efficiency would be 9.1%.", "The remaining notes are on the crystal's structure and ground state.", "The crystal's relaxation moved far from the starting structure."]}, "run_times": {"this_property": ["r²SCAN single point, 2 runs (4 atoms): 6 s (50 k-points) and 6 s (256 k-points) on 4 vCPUs (Intel Xeon).", "r²SCAN single point with band energies, 2 runs (4 atoms, 50 k-points): 9 s (bands at 26 k-points) and 13 s (bands at 56 k-points) on 4 vCPUs (Intel Xeon).", "HSE06 single point with band energies (4 atoms, 100 k-points, bands at 2 k-points): 29 s on 16 vCPUs (Intel Xeon).", "r²SCAN+SOC single point with band energies (4 atoms, 50 k-points, with a search for the band edges over many further k-points): 33 s on 16 vCPUs (Intel Xeon).", "r²SCAN+SOC single point with independent-particle optics (4 atoms, 100 k-points, 12,500-point k-mesh for the optics, 62 empty bands): 31 min on 16 vCPUs (Intel Xeon).", "r²SCAN single point with independent-particle optics (4 atoms, 100 k-points, 12,500-point k-mesh for the optics, 31 empty bands): 3.0 min on 16 vCPUs (Intel Xeon).", "r²SCAN single point with independent-particle optics (4 atoms, 100 k-points, 31 empty bands, k·p interpolation between the k-points): 78 s on 4 vCPUs (Intel Xeon).", "Together these used 9.5 vCPU-hours."]}}